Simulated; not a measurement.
{"formula": "C20H24Mo2N2O8", "space_group": "P-1", "property": "band gap under pressure", "method": {"name": "r²SCAN+rVV10, from cells of slightly less and more volume with the shape and atoms relaxed, at 0 K", "program": "dft", "known_error": "In our tests of r²SCAN on nine mostly stiff crystals without moments, the gap's dE/d ln V was on average 1.0 eV from the measured one and its dE/dP 7 meV per GPa, though a soft crystal's error per GPa can be many times that."}, "notes": ["Its molecules, chains or layers are only weakly bound to one another, so the modulus, and any slope per GPa, is rough.", "The remaining notes are on the crystal's structure and ground state.", "The gap in r²SCAN+rVV10 is typically 20 to 30% too narrow, by our tests."], "caution": "Some of these results are doubtful; see the notes after them.", "values": {"gap_slope_with_pressure_meV_per_GPa": 11.0, "gap_slope_with_log_volume_eV": -0.13, "least_direct_gap_slope_with_log_volume_eV": -0.16, "hydrostatic_bulk_modulus_GPa": 12.2}, "structure": {"cell": {"a": 7.73, "b": 8.076, "c": 9.647, "alpha": 74.26, "beta": 71.12, "gamma": 73.58}, "sites": [["N", "2i", 0.0624, 0.2351, 0.2062], ["H", "2i", 0.0607, 0.6585, 0.9669], ["H", "2i", 0.1605, 0.1323, 0.3927], ["H", "2i", 0.0774, 0.6194, 0.1996], ["H", "2i", 0.1091, 0.0414, 0.7074], ["H", "2i", 0.147, 0.7817, 0.4272], ["H", "2i", 0.2278, 0.53, 0.3166], ["H", "2i", 0.1768, 0.2432, 0.6257], ["H", "2i", 0.2926, 0.4673, 0.141], ["H", "2i", 0.3231, 0.0476, 0.5635], ["H", "2i", 0.3762, 0.5562, 0.806], ["H", "2i", 0.4167, 0.3682, 0.4683], ["H", "2i", 0.4802, 0.6719, 0.3841], ["Mo", "2i", 0.3883, 0.0852, 0.0586], ["C", "2i", 0.0376, 0.2032, 0.3538], ["C", "2i", 0.0858, 0.68, 0.8467], ["C", "2i", 0.1335, 0.7468, 0.5465], ["C", "2i", 0.2246, 0.5759, 0.1995], ["C", "2i", 0.2305, 0.1024, 0.6597], ["C", "2i", 0.2618, 0.6238, 0.7558], ["C", "2i", 0.2881, 0.6576, 0.6014], ["C", "2i", 0.3224, 0.7258, 0.1294], ["C", "2i", 0.3305, 0.0716, 0.7765], ["C", "2i", 0.4761, 0.5997, 0.4984], ["O", "2i", 0.2452, 0.8754, 0.1646], ["O", "2i", 0.2523, 0.1484, 0.8871], ["O", "2i", 0.509, 0.0329, 0.236], ["O", "2i", 0.4837, 0.6996, 0.0369]], "relaxed_in": "r²SCAN+rVV10", "starting_structure": "a measured one from the Crystallography Open Database"}, "ground_state": {"method": "r²SCAN+rVV10", "program": "dft", "energy_above_hull_meV_per_atom": 174, "band_gap_eV": 1.66, "magnetic_order": "none"}, "notes_on_the_results": {"notes": ["With 2% less and more volume (steps of 0.02 in ln V), and the shape and atoms relaxed, the pressure changes by +0.27 and −0.22 GPa, which is a bulk modulus of 12.2 GPa. Each 1% of volume changes a by 0.17%, b by 0.46% and c by 0.42%, and the angles too.", "The r²SCAN+rVV10 gap changes by +3 meV when squeezed and by −2 meV when stretched, so dE/d ln V is −0.13 eV and dE/dP is 11.0 meV per GPa.", "The least direct gap changes by +3 meV when squeezed and by −3 meV when stretched, so its dE/d ln V is −0.16 eV and its dE/dP is 12.8 meV per GPa.", "A slope of under 1 eV in the volume is within the method's error, so even its sign is unsure.", "The remaining notes are on the crystal's structure and ground state.", "Its volume ends 8% smaller than in the measured structure from which it began. The calculation leaves out thermal and zero-point expansion."]}, "run_times": {"this_property": ["r²SCAN+rVV10 relaxation in a fixed cell, 11 runs (56 atoms, 80 k-points): from 31 s (1 step) to 2.0 min (10 steps) on 16 vCPUs, summing to 14 min.", "r²SCAN+rVV10 single point with band energies, 3 runs (56 atoms, 3×3×3 k-mesh, bands at 81 k-points): 23 to 26 s each on 16 vCPUs, summing to 74 s.", "Together these used 4.0 vCPU-hours."]}}